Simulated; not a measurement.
{"formula": "Sn2Se3S", "space_group": "Pm", "property": "large polarons", "method": {"name": "r²SCAN+rVV10, by Fröhlich's model and Feynman's solution of it, from the band masses, the Born charges and the vibrations at Γ, with the response to a field in r²SCAN", "program": "dft", "known_error": "In our tests on six simple semiconductors and halides, the electrons' coupling lay within 20% of the value that follows from measurements in five (listed by Devreese, arXiv:cond-mat/0004497) and was half of it in CuCl (whose measured phonon we took from memory), and holes, edges of d or f bands and compounds of Pb, Bi or Po weren't tested."}, "notes": ["Spin–orbit coupling is left out. Where an edge is made of the levels of Sn or Se, other than s levels, it can change that carrier's mass severalfold, and the other values change with the mass.", "Masses are in electron masses, at the polar phonons' energy from each band edge, and α is the Fröhlich coupling. The model leaves out short-range forces, which can trap a carrier whatever its α.", "Here k is in the reciprocal vectors of the cell that is given."], "caution": "Some of these results are doubtful; see the notes after them.", "structure": {"cell": {"a": 6.179, "b": 3.786, "c": 6.551, "beta": 89.97}, "sites": [["Sn", "1a", 0, 0, 0], ["Sn", "1b", 0.0035, 0.5, 0.4957], ["Se", "1a", 0.2595, 0, 0.3298], ["Se", "1a", 0.7449, 0, 0.6635], ["Se", "1b", 0.2568, 0.5, 0.8321], ["S", "1b", 0.7692, 0.5, 0.1662]], "relaxed_in": "r²SCAN+rVV10", "starting_structure": "a calculated one from the Open Quantum Materials Database"}, "values": {"electron_frohlich_coupling": null, "electron_polaron_binding_meV": null, "electron_polaron_mass_m_e": null, "hole_frohlich_coupling": 1.13, "hole_polaron_binding_meV": 32, "hole_polaron_mass_m_e": 1.0, "mean_longitudinal_polar_phonon_meV": 28}, "ground_state": {"method": "r²SCAN+rVV10", "program": "dft", "energy_above_hull_meV_per_atom": 6, "magnetic_order": "none"}, "notes_on_the_results": {"notes": ["ε∞ is 8.53 and ε₀ is 15.7, and 1/ε∞ − 1/ε₀, as a mean over directions, is 0.0497. The longitudinal polar modes that screen most lie between 22 and 33 meV.", "Electrons, at a point near k = (0.33, 0.49, −0.48): the conductivity mass is 0.50, and α uses ⟨√m⟩² = 0.57. Summed over the polar modes, α is 0.83, and with a mean phonon of 28 meV the length √(ħ/2mω) is 15.5 Å. The polaron is bound by 23.3 meV, and its mass is 0.60. With the band's anisotropy, the coupling is taken to add to the polaron's mass as α = 1.03 would in a round band. By direction and band, the masses run from about 0.24 to 1.3 or more, so one mass stands for them only roughly. None of these numbers for the electrons counts as a value, since in r²SCAN+rVV10 another valley at a point near k = (0.34, 0, −0.08), or a flat stretch of the band, lies within 0.05 eV of their edge, and the model leaves that out.", "Holes, at the zone-boundary point k = (0, 0, 0.5): the conductivity mass is 0.75, and α uses ⟨√m⟩² = 1.1. Summed over the polar modes, α is 1.13, and with a mean phonon of 28 meV the length √(ħ/2mω) is 11.3 Å. The polaron is bound by 31.9 meV, and its mass is 1.0. With the band's anisotropy, the coupling is taken to add to the polaron's mass as α = 1.69 would in a round band. By direction and band, the masses run from about 0.31 to 6.7 or more, so one mass stands for them only roughly. Another valley at a point near k = (0.15, 0.12, 0.12), 0.10 eV further from the gap, is left out.", "With so narrow a calculated gap, ε∞ and a light band's mass can be far off, and the polarons' values with them.", "The remaining notes are on the crystal's structure and ground state.", "At its size, the gap in r²SCAN+rVV10 is typically 20 to 40% too narrow, by our tests, and can be under half the real one."]}, "run_times": {"this_property": ["r²SCAN+rVV10 finite-difference Γ-point phonons with their ground state (6 atoms, 144 k-points): 69 s on 16 vCPUs (Intel Xeon).", "r²SCAN DFPT permittivity and Born charges with their ground state (6 atoms, 144 k-points, further k-points of its own for the field's response): 33 s on 16 vCPUs (AMD EPYC).", "r²SCAN+rVV10 single point with band energies (6 atoms, 60 k-points, bands at 393 k-points): 15 s on 16 vCPUs (Intel Xeon).", "r²SCAN+rVV10 single point with band energies, 6 runs (6 atoms, 60 k-points): from 5 s (bands at 1 k-point) to 18 s (bands at 105 k-points) on 4 vCPUs, summing to 68 s.", "Together these used 36 vCPU-minutes."]}}